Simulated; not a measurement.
{"formula": "Ca2Ni3AlP4", "space_group": "P-4m2", "property": "relaxed structure and formation energy", "method": {"name": "r²SCAN", "program": "dft", "known_error": "On compounds other than oxides and halides in our tests, it missed measured formation enthalpies by 0.06 eV per atom and volumes by 1.6% on average. Its competing phases and elements may have used any of our builds. Put on one zero, their energies agreed within 0.13 meV per atom in nine of ten, but about one magnetic run in fifty ended in another state."}, "notes": ["A learned potential took the relaxation's first steps, and DFT finished it. No distortion of lower symmetry was looked for, except any that an order of spins or orbitals brings, so the crystal may be unstable against one.", "The hull is built from a list of measured and predicted phases of these elements, in the same method. Most of those were relaxed by a learned potential and then loosely by DFT, which in a few left the potential's cell as it was.", "In our tests the cohesive energies of 22 transition metals missed by 0.4 eV per atom on average, and a compound carries its elements' errors in proportion.", "The states at the Fermi level are averaged over about 0.1 eV.", "A label such as Ni1 counts that element's sites, in the structure's order.", "Our list of phases has no other structure of this formula, so none was compared."], "values": {"formation_energy_eV_per_atom": -0.846, "energy_above_hull_meV_per_atom": 104, "cohesive_energy_eV_per_atom": 4.37, "band_gap_eV": 0.0, "states_at_fermi_level_per_eV_per_atom": 0.3, "unenhanced_sommerfeld_coefficient_mJ_per_K2_per_mol_of_atoms": 0.7, "density_g_per_cm3": 4.51, "volume_Å3_per_atom": 14.99, "magnetic_order": "none", "dimensions_of_bonding": 3, "is_polar": false, "nearest_neighbours_Å": {"Ni–P": 2.26, "Al–P": 2.42, "Ca–P": 2.99}, "neighbours": {"Ca": "8 P (4 at 2.99 and 4 at 3.02 Å) and 4 Ni at 3.02 Å", "Ni1": "4 P at 2.42 Å and 4 Al at 2.79 Å [NiP₄ tetrahedron]", "Ni2": "5 P (4 at 2.26 and 1 at 2.31 Å) [distorted NiP₅ square pyramid]", "Al": "4 P at 2.42 Å and 4 Ni at 2.79 Å [AlP₄ tetrahedron]", "P1 and P2": "4 Ni at 2.26 Å and 4 Ca at 2.99 Å", "P3": "3 Ni (1 at 2.31 and 2 at 2.42 Å), 2 Al at 2.42 Å and 4 Ca at 3.02 Å"}, "shortest_distances_of_other_pairs_Å": {"Ca–Al": 3.23, "Ni–Ni": 3.54, "Ca–Ca": 3.95, "Al–Al": 3.95}, "lowest_mixture_of_other_formulas": [{"formula": "CaNi2P2", "space_group": "I4/mmm", "share_of_atoms": 0.7, "formation_energy_eV_per_atom": -0.927, "structure_is_from": "the Materials Project"}, {"formula": "Ca3Al2P4", "space_group": "C2/c", "share_of_atoms": 0.18, "formation_energy_eV_per_atom": -1.194, "structure_is_from": "the Materials Project"}, {"formula": "AlP", "space_group": "F-43m", "share_of_atoms": 0.08, "formation_energy_eV_per_atom": -0.746, "structure_is_from": "the Materials Project"}, {"formula": "NiAl", "space_group": "Pm-3m", "share_of_atoms": 0.04, "formation_energy_eV_per_atom": -0.676, "structure_is_from": "the Materials Project"}], "energy_above_that_mixture_meV_per_atom": 104}, "structure": {"cell": {"a": 3.948, "c": 9.62}, "sites": [["Ca", "2g", 0, 0.5, 0.2662], ["Ni", "1a", 0, 0, 0], ["Ni", "2g", 0, 0.5, 0.6135], ["Al", "1b", 0.5, 0.5, 0], ["P", "1c", 0.5, 0.5, 0.5], ["P", "1d", 0, 0, 0.5], ["P", "2g", 0, 0.5, 0.8539]], "relaxed_in": "r²SCAN", "before_relaxation": {"source": "a calculated one from the Alexandria database", "space_group": "P-4m2", "cell": {"a": 3.973, "c": 9.685}, "sites": [["Ca", "2g", 0, 0.5, 0.2659], ["Ni", "1a", 0, 0, 0], ["Ni", "2g", 0, 0.5, 0.6155], ["Al", "1b", 0.5, 0.5, 0], ["P", "1c", 0.5, 0.5, 0.5], ["P", "1d", 0, 0, 0.5], ["P", "2g", 0, 0.5, 0.8536]]}}, "notes_on_the_results": {"notes": ["Through its 8 P, Ca shares faces with 4 Ca and 5 Ni, edges with 4 Ca, 2 Ni and 2 Al, and corners with 4 Ca, 8 Ni and 4 Al. Through its 4 P, Ni1 shares edges with 4 Ca and 4 Al, and corners with 8 Ca and 8 Ni (Ni–P–Ni 109 to 125°). Through its 5 P, Ni2 shares faces with 5 Ca, edges with 4 Ni, and corners with 4 Ca, 6 Ni (Ni–P–Ni 122 to 125°) and 2 Al. Through its 4 P, Al shares edges with 4 Ca and 4 Ni, and corners with 8 Ca, 4 Ni and 4 Al (Al–P–Al 109°).", "The formation energy is relative to fcc Ca, ferromagnetic fcc Ni, fcc Al and black P (measured enthalpies usually start from red P or else from white P, which lies higher).", "No lower state came from starting with parallel spins."]}, "run_times": {"relaxation_and_ground_state": ["The learned potential PET-OMat, first guess at the structure, which DFT may not use (10 atoms): 13 s on 4 vCPUs (AMD EPYC).", "r²SCAN single point, 5 runs (10 atoms): from 14 s (256 k-points, light settings) to 41 s (256 k-points, spin-polarised, light settings) on 4 vCPUs (Intel Xeon), summing to 1.9 min.", "r²SCAN relaxation (10 atoms, 256 k-points, 5 steps): 43 s on 4 vCPUs (Intel Xeon).", "r²SCAN single point with band energies (10 atoms, 294 k-points, bands at 156 k-points): 18 s on 16 vCPUs (Intel Xeon).", "Together these used 16 vCPU-minutes."]}}